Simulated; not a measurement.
{"formula": "Ba2InGa", "space_group": "P4/mmm", "property": "electric field gradients and quadrupole couplings", "method": {"name": "r²SCAN", "program": "dft", "known_error": "These runs use the DFT code's usual PAW data, as the ground state did."}, "notes": ["The gradients are for atoms at rest. Vzz is the tensor's principal value of largest size. A coupling is the size of eQVzz/h, for the isotope's tabulated quadrupole moment Q (Stone, IAEA, INDC(NDS)-0833, 2021).", "Spin–orbit coupling is left out, which can move the gradients at and beside In. In our tests it moved some heavy elements' by next to nothing, and Bi's in Bi₂Se₃ by over half.", "The gradients are those of the magnetic state, whose order, uneven filling of the orbitals or slight distortion can give a site a gradient or an asymmetry that the structure's symmetry forbids. Where it makes a site's atoms differ, the largest is given. An NQR line leaves out the hyperfine field of that order, which would split it.", "The remaining notes are on the crystal's structure and ground state.", "r²SCAN can give a metal moments that are too large, or that the real one lacks, and can choose the wrong order."], "caution": "Some of these results are doubtful; see the notes after them.", "structure": {"cell": {"a": 4.192, "c": 8.416}, "sites": [["Ba", "2g", 0, 0, 0.2612], ["In", "1c", 0.5, 0.5, 0], ["Ga", "1d", 0.5, 0.5, 0.5]], "relaxed_in": "r²SCAN", "starting_structure": "a calculated one from the Alexandria database"}, "values": {"sites": {"Ba": {"Vzz_1e21_V_per_m2": 0.29, "asymmetry": 0.0, "isotope": "137Ba", "quadrupole_coupling_size_MHz": 1.66, "highest_NQR_line_MHz": 0.832}, "In": {"Vzz_1e21_V_per_m2": 0.14, "asymmetry": 0.0, "isotope": "115In", "quadrupole_coupling_size_MHz": 2.62, "highest_NQR_line_MHz": 0.437}, "Ga": {"Vzz_1e21_V_per_m2": 0.01}}}, "ground_state": {"method": "r²SCAN", "program": "dft", "energy_above_hull_meV_per_atom": 89, "magnetic_order": "antiferromagnetic"}, "notes_on_the_results": {"notes": ["At Ga, a coarser mesh of k-points changes the gradient by 258%.", "By Löwdin's projections in the DFT code, Ga's p orbital along the axis of Vzz holds 0.67 electrons, and the two across it 0.66 each on average. These counts move charge from anions to cations, so they compare only between sites with like neighbours, and to about 0.03 electron. In our tests an imbalance of under 0.2 electron followed the gradient poorly.", "At Ba and In, a coarser mesh of k-points may change the gradient by up to a quarter, or by 0.04 × 10²¹ V/m² where it is small.", "At Ga the asymmetry comes out as 0.00, with Vzz along c, and 69Ga's coupling and highest NQR line as 0.034 and 0.017 MHz. Only Vzz is given as a value, and it shows only that the gradient is near zero, since in a metal so small a one may be mostly the k-mesh's noise."]}, "run_times": {"this_property": ["r²SCAN single point with electric field gradients (8 atoms, 1,372 k-points, spin-polarised): 36 s on 16 vCPUs (Intel Xeon).", "r²SCAN single point with electric field gradients on a coarser k-mesh as a check (8 atoms, 640 k-points, spin-polarised): 61 s on 4 vCPUs (Intel Xeon).", "r²SCAN single point (8 atoms, 294 k-points, spin-polarised): 3.0 min on 4 vCPUs (Intel Xeon).", "Together these used 26 vCPU-minutes."]}}